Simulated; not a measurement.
{"formula": "Li2ZrCl6", "space_group": "R-3", "property": "one free layer's structure and bands, and the energy to peel it off the crystal", "method": {"name": "r²SCAN+rVV10, with HSE06 for the gap that is marked so", "program": "dft", "known_error": "In our tests its exfoliation energies lay within the wide scatter of measurements for three crystals and 35% under the one measurement for a fourth, the gaps of 11 monolayers were on average a fifth narrower than tunnelling spectra give on a substrate (which itself narrows them), and the ionisation energies of three dichalcogenides were within 0.15 eV of the usual values on a substrate, so that with the narrow gaps their affinities came out 0.4 to 0.6 eV too large, while wide-gap BN's ionisation energy was 1.5 eV too small. Those tests were all without HSE06."}, "notes": ["Here k is in the reciprocal vectors of the layer's cell.", "The layer's values leave out spin–orbit coupling.", "The shortest contact between the crystal's layers is Cl–Cl.", "The layer was relaxed with about 14 Å of vacuum between its images, keeping its symmetry, and wasn't tested for distortions or unstable vibrations. Its cell is converged to about 0.3% by its stress, with any steps made between relaxations in fixed cells.", "The space group and the ground state are the bulk crystal's, as are the sizes of the errors in the later notes, though their warnings about the method hold for the layer too.", "The remaining notes are on the crystal's structure and ground state.", "The gap of a halide in r²SCAN+rVV10 is typically 25 to 35% too narrow, by our tests."], "caution": "Some of these results are doubtful; see the notes after them.", "values": {"exfoliation_energy_meV_per_Å2": 11.4, "exfoliation_energy_meV_per_atom": 44, "layer_band_gap_eV": 4.18, "layer_gap_is_direct": null, "layer_least_direct_gap_eV": 4.23, "layer_least_direct_gap_at": "a point near k = (0.36, 0.27)", "layer_band_gap_hse06_eV": 5.08, "layer_ionisation_energy_eV": 8.53, "layer_electron_affinity_eV": 4.35, "layer_magnetic_order": "none", "layer_thickness_between_outermost_nuclei_Å": 2.79, "layer_strain_when_freed_percent": 0.0, "layer_spacing_in_the_crystal_Å": 5.83, "shortest_contact_between_layers_Å": 3.67}, "structure": {"free_layer": {"layer_group_in_its_standard_setting": "p-31m", "cell": {"a": 6.308, "b": 6.308, "gamma": 120.0}, "columns": ["element", "x", "y", "height_Å"], "atoms": [["Li", 0.3333, 0.6667, 0.0], ["Li", 0.6667, 0.3333, 0.0], ["Zr", 0.0, 0.0, 0.0], ["Cl", 0.0, 0.6761, -1.397], ["Cl", 0.3239, 0.3239, -1.397], ["Cl", 0.6761, 0.0, -1.397], ["Cl", 0.0, 0.3239, 1.397], ["Cl", 0.3239, 0.0, 1.397], ["Cl", 0.6761, 0.6761, 1.397]], "relaxed_in": "r²SCAN+rVV10"}, "bulk_crystal": {"cell": {"a": 6.308, "c": 17.493}, "sites": [["Li", "6c", 0, 0, 0.3331], ["Zr", "3a", 0, 0, 0], ["Cl", "18f", 0.0009, 0.3246, 0.0798]], "relaxed_in": "r²SCAN+rVV10", "starting_structure": "a calculated one, made by putting other elements into a structure from the Materials Project or the Crystallography Open Database and relaxing it with the learned potential PET-OMat"}}, "ground_state": {"method": "r²SCAN+rVV10", "program": "dft", "energy_above_hull_meV_per_atom": 0, "magnetic_order": "none"}, "notes_on_the_results": {"notes": ["The layer's gap comes out indirect, with its valence top at K and its conduction bottom at M, but by under 0.1 eV, too little for the method to settle.", "In HSE06, by the DFT code, at the same positions and without spin–orbit coupling, the layer's gap is 5.08 eV, direct or nearly so. The crystal's gap in HSE06 is 4.83 eV."]}, "run_times": {"this_property": ["r²SCAN+rVV10 single point, 7 runs (9 atoms): from 7 s to 13 s (both of those: 80 k-points) on 4 vCPUs (Intel Xeon), summing to 70 s.", "r²SCAN+rVV10 relaxation in a fixed cell, 2 runs (9 atoms, 16 k-points, cell with vacuum): 12 s (4 steps) and 18 s (3 steps) on 4 vCPUs (Intel Xeon).", "r²SCAN+rVV10 single point with band energies (9 atoms, 16 k-points, bands at 18 k-points, cell with vacuum): 21 s on 4 vCPUs (Intel Xeon).", "r²SCAN+rVV10 single point with band energies, 2 runs (9 atoms, 16 k-points, cell with vacuum): 9 s (bands at 41 k-points) and 9 s (bands at 30 k-points) on 16 vCPUs (Intel Xeon).", "HSE06 single point with band energies, 2 runs (9 atoms): 9 s (3×3×3 k-mesh, bands at 2 k-points) and 22 s (12 k-points, bands at 3 k-points, cell with vacuum) on 16 vCPUs (Intel Xeon).", "Together these used 21 vCPU-minutes."]}}